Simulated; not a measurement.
{"film": "amorphous In–Zn oxide (In:Zn = 1:1)", "defect": "an oxygen vacancy", "method": "Plane-wave PAW DFT in VASP 6.6.1, with the potentials In_d, Ga_d_GW, Zn, O and H, at 450 eV, in a periodic amorphous cell of about 72 metal atoms, made self-consistent at the one k-point (¼, ¼, ¼). Each run begins with a rough one in PBEsol, which in a charged cell gives a BRMIX warning, as it starts from neutral atoms. Every run is a single point at a structure that r²SCAN relaxed in our DFT code, in a cell that a learned potential had quenched. A defect's structure is a minimum from a search about one site. It needn't be the lowest there, nor its charge the stable one. The cell has one defect for about 100 O, and a uniform background cancels any charge. Its O are matched to the perfect film's by the least movement, which also names any vacant site, and a distance from the defect is from the nearest of that site and its H. The O K edge is the absorption of X-rays by one O's 1s electron, in the dipole approximation, as the mean of three polarisations. The cell is made self-consistent, without spin, with a whole 1s electron or half of one taken from that O and from the cell, in the meta-GGA r²SCAN or LAK. With that density held, the empty levels are found at four special k-points. A line's energy is its level, plus the cost in total energy of the whole hole in the same functional, plus one constant for each method, which puts crystalline ZnO's highest peak at 537.6 eV, the median of seven published spectra, which span 1.1 eV. Lines are Gaussians, 1 eV wide at half height, and there are no vibrations or excitations of a second electron. Everything is for 528 to 548 eV. The edge is where the cross-section first reaches 0.25 Mb, the mean energy is weighted by it, and a peak is a maximum that stands out by 3% of the highest. An initial-state shift is the depth of r²SCAN's 1s level with no hole, less the mean in the perfect cell. For that, the levels of the half of the atoms that lie furthest from the defect are aligned with the perfect cell's. The O is the hydroxyl's, or at a vacancy the one within 4 Å whose level the vacancy changes most, up or down. It's compared with the O at the same site of the perfect film. A film's spectrum would be the mean over all its O. The initial-state shifts aren't corrected for the charged defect's periodic images or background. In, Ga and Zn count as bonded to O within 2.65, 2.35 and 2.5 Å, and to H within 2.45, 2.2 and 2.25, and H to O within 1.3.", "film's_making": "The film is modelled by 7 cubic, periodic and stoichiometric cells of 162 atoms, with no surface and no hydrogen of their own. A learned potential cooled each from a melt, at 10 K/ps from 1,900 to 700 K, at no pressure. 5 more of this film's cells were dropped for beginning to crystallise. r²SCAN relaxed the cells to zero pressure, though a cube keeps a shear stress of about 1 GPa, and aged them: it put a vacancy (neutral, and +2) or a proton at each O, or a hydride beside each metal atom, relaxed, undid that and relaxed again, and kept any form that was over 0.04 eV lower with no O–O or metal–metal bond. A wider search can still find lower ones. A sputtered or ALD film isn't made so, and its structure may differ.", "known_errors": "At three sites in r²SCAN with a whole hole, a 3×3×3 mesh in place of the four k-points changed the cross-section by 1% on average, and moved the edge and peaks by at most 0.1 eV, though a faint peak can come or go. No larger cell was tried, and no second code has repeated a spectrum.", "lab_check": "Six measured peaks of crystalline β-Ga₂O₃, In₂O₃ and Mg(OH)₂ were compared with our nearest ones. On the scale that we had fixed beforehand, from the highest peaks of ZnO and MgO, r²SCAN's with a whole hole were 1.0 eV off on average, or 30% of the peaks' spacing, which misses our bar of 15%. That matched different peaks of MgO, so after seeing the spectra we set the scale here on ZnO alone. On it the miss is 0.5 eV (15%) with a whole hole in either functional, which is no fresh test. Half a hole does as well on the oxides, but gives no separate first peak in the hydroxide. The heights weren't checked, and we found no measured spectrum of a film like these or of a defect.", "series": "O K edges: oxygen vacancies in amorphous In–Zn oxide (In:Zn = 1:1)", "cell": {"name": "cell 2, site 93", "atoms_with_no_defect": "In36 Zn36 O90", "side_Å": 12.77, "film's_density_g/cm³": 6.32}, "charge": "+2", "metals_about_the_vacant_site_in_the_perfect_film": "InZn3", "atoms_within_4_Å_of_the_defect_or_described_below,_by_their_numbers_in_this_cell,_xyz_in_Å": "the vacant site: 0.00 0.00 0.00; O 100: -0.78 -1.42 -0.45; Zn 52: -1.67 0.25 -0.92; In 11: 1.31 -1.55 -0.42; Zn 37: 1.08 1.95 0.05; O 148: -0.69 2.54 0.74; O 101: -2.90 0.43 0.73; Zn 71: -1.20 -2.34 1.58; O 145: -0.75 0.48 -2.95; O 120: 2.21 1.62 -1.48; O 138: 2.02 1.74 1.72; O 96: 2.92 -1.06 0.68; O 88: 0.66 -2.56 1.78; Zn 50: 1.17 0.74 -2.93; Zn 39: -2.00 1.53 2.08; O 127: 1.87 -1.09 -2.51; O 104: -2.69 1.75 -1.56; O 121: -0.85 0.85 3.42; Zn 56: 3.01 0.09 2.21; In 15: -0.91 -3.45 -1.38; Zn 58: -1.99 3.34 -0.57; O 151: 1.23 -3.68 -0.73", "O": "atom 100", "is": "the most changed O within 4 Å", "neighbours_(and_how_many_O_each_metal_has)": "Zn at 1.94 Å (4 O), In at 2.09 Å (5 O), In at 2.24 Å (6 O), Zn at 2.27 Å (4 O)", "from_the_defect_Å": 1.68, "in_the_perfect_film": "Zn at 1.97 Å (4 O), In at 2.12 Å (6 O), In at 2.16 Å (6 O), Zn at 2.22 Å (5 O)", "moved_from_there_Å": 1.23, "initial-state_shift_in_r²SCAN_eV": 0.76, "of_which_the_change_from_the_perfect_film_eV": 0.76, "absorption_in_the_perfect_film": {"cross-section_in_Mb_at_every_0.5_eV_from_528_eV": {"r²SCAN, whole hole": "0.00 0.00 0.00 0.00 0.01 0.03 0.08 0.18 0.32 0.49 0.76 1.16 1.27 0.99 0.81 0.72 0.63 0.58 0.58 0.61 0.68 0.76 0.76 0.65 0.57 0.53 0.45 0.34 0.29 0.29 0.29 0.29 0.32 0.36 0.36 0.34 0.34 0.34 0.33 0.33 0.37", "r²SCAN, half a hole": "0.00 0.00 0.00 0.01 0.03 0.07 0.14 0.23 0.32 0.45 0.77 1.24 1.30 1.08 0.95 0.84 0.78 0.75 0.76 0.75 0.79 0.91 0.89 0.81 0.78 0.72 0.56 0.43 0.38 0.37 0.35 0.37 0.41 0.40 0.38 0.38 0.39 0.37 0.35 0.37 0.41", "LAK, whole hole": "0.00 0.00 0.00 0.00 0.01 0.04 0.09 0.18 0.32 0.49 0.75 1.15 1.24 0.96 0.79 0.71 0.63 0.57 0.55 0.57 0.63 0.71 0.72 0.63 0.55 0.51 0.44 0.34 0.29 0.28 0.28 0.29 0.32 0.35 0.35 0.33 0.33 0.33 0.32 0.33 0.37"}, "peaks_in_eV_(and_Mb)": {"r²SCAN, whole hole": "533.8 (1.29), 538.7 (0.78)", "r²SCAN, half a hole": "533.8 (1.35), 538.7 (0.92), 544.2 (0.41)", "LAK, whole hole": "533.8 (1.26), 538.8 (0.74)"}, "edge_eV": {"r²SCAN, whole hole": 531.77, "r²SCAN, half a hole": 531.61, "LAK, whole hole": 531.76}, "mean_energy_eV": {"r²SCAN, whole hole": 538.23, "r²SCAN, half a hole": 538.33, "LAK, whole hole": 538.21}}, "absorption_with_the_defect": {"cross-section_in_Mb_at_every_0.5_eV_from_528_eV": {"r²SCAN, whole hole": "0.00 0.00 0.00 0.00 0.01 0.08 0.19 0.32 0.54 0.75 0.87 0.96 1.00 0.86 0.66 0.58 0.61 0.58 0.58 0.66 0.67 0.61 0.59 0.59 0.56 0.51 0.48 0.52 0.53 0.48 0.44 0.40 0.38 0.38 0.38 0.36 0.32 0.30 0.28 0.26 0.24", "r²SCAN, half a hole": "0.00 0.00 0.00 0.01 0.04 0.12 0.25 0.45 0.64 0.78 0.86 1.00 1.09 0.96 0.82 0.78 0.71 0.67 0.72 0.77 0.78 0.75 0.75 0.74 0.67 0.60 0.63 0.67 0.64 0.59 0.53 0.49 0.49 0.48 0.46 0.42 0.38 0.35 0.31 0.29 0.27", "LAK, whole hole": "0.00 0.00 0.00 0.00 0.02 0.11 0.22 0.35 0.58 0.76 0.84 0.93 0.98 0.84 0.62 0.55 0.59 0.57 0.56 0.62 0.64 0.58 0.57 0.57 0.55 0.51 0.48 0.51 0.52 0.47 0.42 0.38 0.37 0.37 0.37 0.35 0.31 0.29 0.28 0.25 0.24"}, "peaks_in_eV_(and_Mb)": {"r²SCAN, whole hole": "533.9 (1.01), 537.8 (0.68), 541.8 (0.54)", "r²SCAN, half a hole": "533.9 (1.09), 537.8 (0.78), 541.5 (0.67)", "LAK, whole hole": "533.9 (0.99), 536.1 (0.59), 537.8 (0.65), 541.8 (0.52)"}, "edge_eV": {"r²SCAN, whole hole": 531.25, "r²SCAN, half a hole": 530.99, "LAK, whole hole": 531.16}, "mean_energy_eV": {"r²SCAN, whole hole": 538.22, "r²SCAN, half a hole": 538.31, "LAK, whole hole": 538.16}}, "change_from_the_perfect_film_eV": {"edge": {"r²SCAN, whole hole": -0.52, "r²SCAN, half a hole": -0.63, "LAK, whole hole": -0.59}, "mean energy": {"r²SCAN, whole hole": -0.01, "r²SCAN, half a hole": -0.02, "LAK, whole hole": -0.05}}, "run_times": ["r²SCAN ground state, with core levels and field gradients, in VASP, 2 runs (161 to 162 atoms): 819 to 1,083 s each on 16 vCPUs (AMD EPYC).", "r²SCAN single point with a core hole, and its absorption at that density, in VASP, 2 runs (161 to 162 atoms): 1,532 to 2,037 s each on 16 vCPUs (AMD EPYC, Intel Xeon).", "r²SCAN single point with half a core hole, and its absorption at that density, in VASP, 2 runs (161 to 162 atoms): 1,876 to 2,503 s each on 16 vCPUs (AMD EPYC, Intel Xeon).", "LAK single point with a core hole, and its absorption at that density, in VASP, 2 runs (161 to 162 atoms): 2,068 to 2,224 s each on 16 vCPUs (Intel Xeon).", "LAK ground state, with core levels and field gradients, in VASP, 2 runs (161 to 162 atoms): 681 to 742 s each on 16 vCPUs (AMD EPYC, Intel Xeon)."]}